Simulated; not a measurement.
{"step": "Al(CH3)2F* → Al(CH3)F* + CH3*", "face": "IrAl(110)", "about": "Part of a network of reactions for the thermal atomic layer deposition of IrAl on itself. The slab was cut from the crystal at rev-vdW-DF2's lattice (a = 3.006 Å), and is 6.5 Å thick, with its lowest 50% of atoms held and Al and Ir outermost. In rev-vdW-DF2 it had the lowest surface energy, by only 1 to 3%, of 8 endings of 5 low-index faces that aren't polar, each in its smallest cell, at chemical potentials midway between those of the film's equilibria with its two neighbouring solids. In rev-vdW-DF2's tests of this slab with Cl, CO and an adatom, a finer k-mesh than the energies' moved an energy of adsorption by up to 0.04 eV (2.2%), a wider cell (where the site was the same) by 0.02 eV (1.0%), and more held layers by 0.08 eV (4.1%), where the percentages are of those energies' mean size.", "method": "Plane-wave PAW DFT in our DFT code. rev-vdW-DF2 made the structures and vibrations, from starts that learned potentials proposed, and r²SCAN+rVV10, optB88-vdW and RPBE are single points on those structures. optB88-vdW is close kin to rev-vdW-DF2, so their agreement shows little, and RPBE has no dispersion, so it binds large fragments too weakly. A star marks what is adsorbed. Each fragment is alone in its cell on a clean face, where a film that grows is crowded and rough. Energies are electronic, with no zero-point energy unless they say so. The slab is Al32Ir32, with its lowest 32 atoms held, in a cell of 1.02 nm² by 25 Å, with a dipole correction. Its k-mesh is 2×2 shifted for structures and 3×3 for energies, which are extrapolated from a Gaussian smearing of 0.2 eV. Each energy had a search for lower electronic states. rev-vdW-DF2's also tested for a magnet, and the other methods have spin only where it found one. Wavenumbers are with the slab held still, so by the reduced mass the stretch of a bond to one of its atoms is too low, by up to about half where that atom is much the lighter. Reactants and products are each at their lowest found, and apart, from runs that aren't among those timed here. Free molecules and solids were relaxed in rev-vdW-DF2 too, in cells and meshes of their own, and each method has one cutoff for them and the slab. Atoms count as bonded within 1.22 times the sum of their covalent radii plus 0.1 Å, and hollows of different stacking aren't told apart.", "search": "The learned potential PET-MAD began 18 scans and 40 guesses with the bonds half made, and refined the lowest, which it also tried at 24 other places. Another learned potential climbed from 32 copies of the lowest tops. DFT tried 2 of the lowest paths, and a lower one may exist. Moves between sites and conformers are taken to be faster than the step. One calculator jumped between all these structures, which is the likely cause of any warning on its trajectory's energy.", "known_errors": ["Against 15 barriers of small molecules on Ru, Rh, Ir and NiAl, derived from measurements (three are those of functionals that match molecular beams, one of them RPBE), the mean absolute error was 0.41 eV (46% of the mean size) in rev-vdW-DF2, 0.50 (55%) in r²SCAN+rVV10, 0.35 (39%) in optB88-vdW and 0.16 (18%) in RPBE. On average rev-vdW-DF2 put the 7 from the gas 0.56 eV (77%) too low, the 5 splittings on the surface 0.29 eV (31%) too low and the 3 recombinations 0.28 eV (22%) too high. In rev-vdW-DF2, 29 differences between them of over 0.2 eV (0.87 on average) were 58% off, and 86% had the right sign. So rev-vdW-DF2 missed our pass mark (0.2 eV and 25%, with differences under 50% off and 85% right in sign). RPBE met it. Trends between faces are barely tested. No measured case had a halogen, a precursor or a large ligand, or was on Mo or a silicide.", "In all 26 whole reactions that were checked against tabulated enthalpies (of metal halides, carbonyls and RuO₄), all four methods put the way from the gaseous precursor to the film too far uphill, by a mean 1.6 to 1.9 eV a molecule (47% to 57% of the mean size). Their spread doesn't show this error, and how it's shared among the steps is unknown.", "A random 162 steps were searched again on PET-MAD alone, about three times as hard and from another seed. In rev-vdW-DF2 its top was over 0.1 eV lower (about 14% of a typical barrier) in 24, and that much higher in 11. Only 10 of the lower ones were converged saddles that lead to the products, and those were at most 0.5 eV lower.", "As a test of the program alone, VASP made r²SCAN+rVV10 single points on the same structures for 1099 steps of smaller fragments without spin. Its barriers differed from our DFT code's by a mean 0.004 eV (0.6% of their mean size), and by at most 0.03."], "outcome": "The top is a saddle that was converged on DFT's forces, with a negative curvature along its mode. DFT relaxations from its two sides gave the structures before and after it. Those could stop at 0.05 eV/Å, so either may be a shelf and no true minimum.", "top_above_the_reactants_eV": {"rev-vdW-DF2": 0.23, "r²SCAN+rVV10": 0.18, "optB88-vdW": 0.28, "RPBE": 0.27, "range": "0.10 eV, 42% of their mean size (0.10 eV without RPBE)"}, "top_above_the_free_molecule_eV": {"rev-vdW-DF2": -1.82, "r²SCAN+rVV10": -2.22, "optB88-vdW": -1.73, "RPBE": -0.82, "range": "1.40 eV, 85% of their mean size (0.49 eV without RPBE)", "signs": "agree"}, "reaction_energy_eV": {"rev-vdW-DF2": -0.2, "r²SCAN+rVV10": -0.13, "optB88-vdW": -0.22, "RPBE": -0.3, "range": "0.17 eV, 80% of their mean size (0.09 eV without RPBE)", "signs": "agree"}, "rates": {"about": "By transition-state theory, at kT/h over the highest in free energy of the top and the two sides, with no tunnelling, diffusion or count of equivalent paths. Where two fragments meet, a constant is per site, and is to be multiplied by both coverages. The adsorbate's atoms vibrate harmonically on a rigid slab, with imaginary modes and those under 50 cm⁻¹ raised to that, which understates the entropy of what is loosely bound.", "°C": [200, 300, 400], "forward": {"rev-vdW-DF2_zero_point_change_to_the_top_eV": -0.08, "rev-vdW-DF2_prefactor_over_the_top_at_300_°C_per_s": "1.2e+13", "log10_rate_constant_per_s": {"rev-vdW-DF2": [11.4, 11.7, 12.0], "r²SCAN+rVV10": [11.8, 12.1, 12.3], "optB88-vdW": [10.8, 11.3, 11.6], "RPBE": [11.0, 11.4, 11.7], "range": [1.0, 0.8, 0.7], "range_without_RPBE": [1.0, 0.8, 0.7]}}, "backward": {"rev-vdW-DF2_zero_point_change_to_the_top_eV": -0.06, "rev-vdW-DF2_prefactor_over_the_top_at_300_°C_per_s": "7.9e+11", "log10_rate_constant_per_s": {"rev-vdW-DF2": [7.9, 8.6, 9.1], "r²SCAN+rVV10": [9.1, 9.6, 10.0], "optB88-vdW": [7.2, 8.1, 8.6], "RPBE": [6.5, 7.4, 8.1], "range": [2.6, 2.2, 1.9], "range_without_RPBE": [1.9, 1.5, 1.4]}}, "from_the_gas": {"about": "Of an ideal gas that is trapped at every collision, and then either leaves or takes this step, on 15 sites a nm².", "collisions_per_site_and_s_at_10_Pa": [9300.0, 8400.0, 7800.0], "log10_chance_per_collision": {"rev-vdW-DF2": [0.0, 0.0, 0.0], "r²SCAN+rVV10": [0.0, 0.0, 0.0], "optB88-vdW": [0.0, 0.0, 0.0], "RPBE": [0.0, 0.0, -0.1], "range": [0.0, 0.0, 0.1], "range_without_RPBE": [0.0, 0.0, 0.0]}}}, "in_rev-vdW-DF2": {"apart": {"Al(CH3)2F*": "Al to 2 Al and 2 Ir; C to 1 Ir; F to 1 Al", "Al(CH3)F*": "Al to 2 Al and 2 Ir; F to 1 Al", "CH3*": "C to 1 Ir"}, "along_the_path": {"before": {"eV_against_the_top_on_the_structures_mesh": -0.28, "parting_Al1–C2_Å": 2.43, "bonded": "Al to 2 Al and 2 Ir; C to 1 Ir; F to 1 Al"}, "top": {"eV_against_the_top_on_the_structures_mesh": 0.0, "parting_Al1–C2_Å": 3.6, "bonded": "Al to 2 Al and 2 Ir; C to 1 Al and 1 Ir; F to 1 Al"}, "after": {"eV_against_the_top_on_the_structures_mesh": -0.54, "parting_Al1–C2_Å": 4.62, "bonded": "Al to 2 Al and 2 Ir; C to 1 Ir; F to 1 Al"}}, "at_the_top": {"bonds_to_the_slab_Å": {"Al1–Ir(s)": [2.42, 2.78], "Al1–Al(s)": [2.77, 3.04], "C2–Al(s)": [2.3], "C2–Ir(s)": [2.34], "F10–Al(s)": [1.93]}, "own_bonds_Å": {"Al1–C6": 1.95, "Al1–F10": 1.82}, "bader_charge_e": 0.1, "bader_charges_e": {"Al1": 2.14, "C2": -0.5, "C6": -0.73, "F10": -0.95}, "work_function_eV": {"clean": 5.22, "with_it": 4.74}, "d_band_centre_of_the_bonded_atoms_when_clean_eV": -1.69, "largest_move_of_a_slab_atom_Å": 0.21, "wavenumbers_cm-1": "140i 58 77 87 120 162 170 183 251 303 313 323 414 496 624 636 653 669 1148 1179 1306 1367 1394 1399 2785 2885 2930 2938 3004 3013", "structure_Å": "Al1 0.00 0.00 1.93; C2 2.55 2.54 1.67; H3 3.38 1.92 2.08; H4 2.71 3.58 2.03; H5 1.62 2.22 2.17; C6 -0.59 0.68 3.66; H7 0.22 1.20 4.19; H8 -1.43 1.38 3.55; H9 -0.92 -0.15 4.30; F10 1.67 -0.71 2.09; Al(s) -1.66 1.58 -0.07; Al(s) 1.94 -0.96 0.19; Ir(s) -0.76 -0.91 -0.18; Ir(s) 0.96 1.62 -0.12; Al(s) 3.65 1.51 -0.08; Ir(s) 2.62 3.95 -0.19"}}, "notes": ["No barrier was sought between the gas and its adsorbed state."], "run_times": ["a search for a fragment's poses with the learned potential PET-MAD (74 atoms): 315 s on 16 vCPUs (AMD EPYC).", "a search for a step's saddles with the learned potential PET-MAD (74 atoms): 664 s on 16 vCPUs (AMD EPYC).", "rev-vdW-DF2 search for a saddle and its ends in our DFT code, with the learned potential PET-MAD choosing the steps, 2 runs (74 atoms): 302 to 453 s each on 16 vCPUs (AMD EPYC).", "rev-vdW-DF2 relaxation of a slab in our DFT code (64 atoms): 18 s on 16 vCPUs (AMD EPYC).", "rev-vdW-DF2 single point on a slab in our DFT code, with a search for lower electronic states, 3 runs (64 to 74 atoms): 13 to 195 s each on 16 vCPUs (AMD EPYC).", "r²SCAN+rVV10 single point on a slab in our DFT code, with a search for lower electronic states, 2 runs (64 to 74 atoms): 79 to 176 s each on 16 vCPUs (AMD EPYC, Intel Xeon).", "optB88-vdW single point on a slab in our DFT code, with a search for lower electronic states, 2 runs (64 to 74 atoms): 30 to 91 s each on 16 vCPUs (AMD EPYC).", "RPBE single point on a slab in our DFT code, with a search for lower electronic states, 2 runs (64 to 74 atoms): 19 to 39 s each on 16 vCPUs (AMD EPYC).", "searches for saddles and their ends with a learned potential, and not DFT (74 atoms): 7 s on one shared H100.", "rev-vdW-DF2 force constants of an adsorbate by finite differences in our DFT code, 2 runs (74 atoms): 477 to 709 s each on 16 vCPUs (Intel Xeon)."]}